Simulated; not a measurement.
{"formula": "Ca6Sb2AsP", "space_group": "P2_1/c", "property": "point defect", "of": {"defect": "Sb on As's site"}, "method": {"name": "DD-RSH-CAM supercell at one k-point, with the atoms held where r²SCAN+rVV10 left them after a search in PBEsol, and corrected for its size", "program": "Our DFT code for the hybrid's energies, with VASP 6.6.1 for the search and the defect's orbitals, our DFT code for the band gap and the permittivities, and pydefect 0.10.1 for the correction", "known_error": "This sort of defect wasn't checked systematically, but donors' levels deeper than 0.1 eV were 0.4 eV from measured ones on average, and anion vacancies' 0.2 eV. Those checks against measurement, and any on this hybrid's levels in the notes, took its energies from VASP, and weren't repeated with our DFT code's, which are used here."}, "notes": ["Charges from +2 to −2 were calculated, in a supercell of 60 atoms whose images lie 10.8 Å apart. There, at one mean-value k-point, away from Γ, VASP relaxed 16 defect structures with PBEsol, and then, with r²SCAN+rVV10, the best at each charge that the defect held. A relaxation stops, often at its first step in the second functional, once it is predicted to gain under 4 meV more in the first or 8 meV in the second, and that gain is counted. One that runs out of steps may have up to 50 meV left. The size correction (after Kumagai and Oba) uses a static permittivity of 16 to 28 by axis.", "An electron that might trap itself beside it wasn't sought. Only the nearest neighbours are listed, so longer bonds may be left out.", "The remaining notes are on the crystal's structure and ground state.", "The gap in r²SCAN+rVV10 is typically 20 to 30% too narrow, by our tests."], "caution": "Some of these results are doubtful; see the notes after them.", "values": {"host_band_gap_eV": 1.88, "stable_charges": [2, 1, 0], "transition_levels": [{"charges": "+2/+1", "above_valence_band_eV": 0.07, "below_conduction_band_eV": 1.81}, {"charges": "+1/0", "above_valence_band_eV": 0.13, "below_conduction_band_eV": 1.75}]}, "structure": {"cell": {"a": 7.446, "b": 7.862, "c": 12.933, "beta": 125.13}, "sites": [["Ca", "4e", 0.1357, 0.1926, 0.4413], ["Ca", "4e", 0.251, 0.6976, 0.4402], ["Ca", "4e", 0.3712, 0.0525, 0.2526], ["Sb", "4e", 0.2296, 0.0696, 0.7498], ["As", "2a", 0, 0, 0], ["P", "2d", 0.5, 0, 0.5]], "relaxed_in": "r²SCAN+rVV10", "starting_structure": "a calculated one from the Alexandria database"}, "ground_state": {"method": "r²SCAN+rVV10", "program": "our DFT code", "energy_above_hull_meV_per_atom": 13, "magnetic_order": "none"}, "notes_on_the_results": {"notes": ["VASP then ran DD-RSH-CAM on four of the defect's structures and on the perfect cell, with the atoms held. Those are the states that were stable in r²SCAN or might become so, and the hybrid hasn't tested any other charge. The valence-band top is the perfect cell's highest level, moved by r²SCAN's step from its k-point to the true top, and the gap of 1.9 eV is DD-RSH-CAM's by our DFT code. These values leave out spin–orbit coupling, which narrows the ground state's gap by 0.07 eV. DD-RSH-CAM's share of exact exchange falls from 100% at short range to 13% at long range, which is the inverse of the crystal's electronic permittivity, and is half way between at 0.4 Å. Our DFT code then ran each of VASP's DD-RSH-CAM supercells again, with its own PAW files, starting from VASP's spins, and sought no other spin. The hybrid's energies and forces, the potentials for its size corrections and the perfect cell's levels are all our DFT code's. VASP's runs give only the shapes and heights of the defect's orbitals, which decide whether a state counts, and the atoms' shares of the spin.", "As the Fermi level rises through the gap, the defect's charge goes from +2 to +1, then 0. (+2/+1) lies 0.07 eV above the valence-band top and 1.81 eV below the conduction-band bottom. (+1/0) lies 0.13 eV above the valence-band top and 1.75 eV below the conduction-band bottom. No negative state was found to be stable in the gap.", "Counting from the valence-band top, the study from r²SCAN+rVV10's energies, in HSE06's gap of 1.7 eV, has (+1/0) at 0.13 eV. That puts (+1/0) 1.57 eV below HSE06's conduction-band bottom. That study's energy at a charge of +1 isn't plain r²SCAN's, whose self-interaction tends to spread a carrier. The trapped hole's energy is taken from its orbital, as calculated in the same structure without that carrier.", "At a charge of 0, it has 6 Ca at 2.99 Å, where As had 6 Ca at 2.84 to 2.88 Å. At a charge of +1, with one unpaired electron and 80% of the atoms' spin on three Sb, it has 6 Ca at 3.02 to 3.04 Å, where As had 6 Ca at 2.84 to 2.88 Å. At a charge of +2, it has 6 Ca at 3.05 to 3.12 Å and 2 Sb at 3.52 to 3.63 Å, where As had 6 Ca at 2.84 to 2.88 Å, and 2 Sb atoms have moved 0.7 to 0.8 Å towards the defect's site.", "That near the valence-band top, and at so high a charge, (+2/+1) may not lie in the gap at all, given the error of the correction for the cell's size.", "The charge +1 is stable by only 0.03 eV, which is within this method's error, so it may not be stable at all."]}, "run_times": {"this_property": ["Our DFT code, r²SCAN DFPT permittivity and Born charges with their ground state (20 atoms, 36 k-points, further k-points of its own for the field's response): 88 s on 16 vCPUs (AMD EPYC).", "Our DFT code, RPA@r²SCAN dielectric matrix at one q-point with its ground state (20 atoms, 2 k-points, 2,583 empty bands, 100 eV screening cutoff): 2.4 min on 16 vCPUs (AMD EPYC).", "Our DFT code, DD-RSH-CAM single point (20 atoms, 24 k-points): 9.6 min on 32 vCPUs (Intel Xeon).", "Our DFT code, r²SCAN single point (20 atoms, 18 k-points): 20 s on 4 vCPUs (AMD EPYC).", "Our DFT code, r²SCAN single point (20 atoms, 72 k-points): 15 s on 16 vCPUs (AMD EPYC).", "Our DFT code, r²SCAN single point with band energies (20 atoms, 18 k-points, bands at 53 k-points): 15 s on 16 vCPUs (AMD EPYC).", "Our DFT code, r²SCAN single point with band energies (20 atoms, 18 k-points, bands at 5 k-points): 20 s on 4 vCPUs (AMD EPYC).", "Our DFT code, HSE06 single point (20 atoms, 24 k-points): 3.8 min on 32 vCPUs (AMD EPYC).", "Our DFT code, r²SCAN single point with band energies (20 atoms, 36 k-points, bands at 4 k-points): 11 s on 16 vCPUs (AMD EPYC).", "Our DFT code, r²SCAN DFPT Γ-point phonons, permittivity and Born charges with their ground state (20 atoms, 36 k-points, further k-points of its own for the field's response): 3.1 min on 16 vCPUs (Intel Xeon).", "pydefect, finite-size charge corrections, 22 runs: 1 to 6 s each on 4 vCPUs (AMD EPYC), summing to 67 s.", "pydefect, finite-size charge corrections, 3 runs: 3 to 4 s each on 16 vCPUs (AMD EPYC), summing to 10 s.", "Our DFT code, DD-RSH-CAM single point of a supercell, 5 runs (60 atoms, 1 k-point): from 1.7 min to 11 min (spin-polarised) on 4 vCPUs (Intel Xeon), summing to 26 min.", "Its runs, timed or not, include those on the perfect crystal, and the semilocal search for the defect's structures."]}}